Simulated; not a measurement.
{"material": "amorphous SiO₂/largely crystalline HfO₂ with an oxide layer of 50% La and 50% Nb", "family": "dipole layers between amorphous silica and largely crystalline hafnia", "design": {"dopant": "La", "codopant": "Nb", "share": 50}, "added_cations_1e14_per_cm2": {"La": 3.63, "Nb": 3.63}, "method": "Learned potentials made this structure. NEP89 quenched the two films, and PET-MAD relaxed them, and then, with every mass set to 25 u, melted the middle of the stack at 5000 K, held it at 3200 K for 4.5 ps, cooled it to 1400 K in 9 ps and then to 100 K, and relaxed it. r²SCAN at 500 eV (PAW, Γ point, dipole correction) then relaxed it for up to 12 steps, towards 0.12 eV/Å. Atoms tagged 0 stayed where the potentials put them, and those tagged 2 moved as one body. The undoped stacks' and crystalline oxides' values were calculated beforehand in the DFT code, with the same PAW files. A threshold shift is the vacuum step of a blank, which is the same stack with a layer of HfO₂, less this stack's.", "check_against_measurements": "This method missed its check: for six elements, differences between mean shifts were 0.32 V off, where 0.25 was allowed and predicting no change gives 0.44. That supports a large change's direction, and not its size. The other quantities are unchecked. No measured shift was compared for Nb.", "limits": "There is no silicon channel, gate metal or fixed charge, and the layer was put at the interface by hand. The potentials have no explicit long-range electrostatics. PET-MAD's energies favour large dipoles more than r²SCAN's do, so it probably exaggerates differences between layers. The slab's free faces can set its gap. The melt's height is fixed by an assumed volume for each oxide, which the added thickness mostly repeats.", "note": "This is one small glass. Its step scatters from glass to glass by 0.6 to 1.2 V, depending on the layer, so only the mean of many is a prediction. A state's shares are as the DFT code divides it among the atoms, and another division would give other shares.", "zero_of_the_shifts": "The blank only adds HfO₂ to HfO₂, which should shift nothing, yet its vacuum step lies 0.26 ± 0.05 V from that of the stack with no layer, for an unknown cause. So the zero of these shifts is unsure by about that much, and those from the blank were mostly more negative than the measured ones.", "threshold_shift_of_all_cells_V": {"mean": -0.347, "standard_error": 0.067, "cells": 127, "mean_from_the_stack_with_no_layer": -0.077}, "r2SCAN": {"vacuum_step_hafnia_less_silica_eV": -0.82, "slab_gap_eV": 3.495, "highest_filled_state_shares": {"O": 0.95, "Si": 0.0, "Hf": 0.05, "La": 0.0, "Nb": 0.0}, "lowest_empty_state_shares": {"O": 0.3, "Si": 0.02, "Hf": 0.0, "La": 0.02, "Nb": 0.66}, "threshold_shift_V": -0.207, "largest_force_left_eV_per_angstrom": 0.113, "dopants": {"La": {"effective_coordination_number": 4.45, "oxygen_bond_angstrom": 2.366, "share_of_its_oxygens_on_Si": 0.41, "share_of_its_oxygens_on_Hf": 0.18}, "Nb": {"effective_coordination_number": 4.24, "oxygen_bond_angstrom": 1.88, "share_of_its_oxygens_on_Si": 0.41, "share_of_its_oxygens_on_Hf": 0.24}}, "Si_O_Si_bridges": 40, "oxygens_on_one_Si": 15, "O_O_bonds": 0}, "structure_from_the_learned_potentials": {"cell_angstrom": [10.5, 10.5, 30.0], "elements": "O Si O Si O O O O O O Si O Si O O O O Si O Si O O O Si O O Si O O O O Si Si Si O O Si O Si O O O O O O O Si Si Si O Si O Si Si O Si O O O O Si O Si Si O O O O O O Si O O Hf O O O O O O O Hf O O Hf O O Hf Hf Hf Hf O O O O O Hf O O O O O Hf O Hf Hf Hf O Hf O Hf Hf O O O Hf O Hf Hf O O O O Hf O O O O O O Hf O O Hf O O Hf O O Hf Hf O O O La O La La O Nb Nb O O O O O O La O O Nb O O O O Nb O O", "tags": "100011000101101101011011100110011111000111001110001001111000010000000100112112122211122211122211212112212121122112112112212212222112221121122211111111111111111111111111", "positions_angstrom": [[0.03, 8.63, 9.883], [8.499, 0.38, 6.582], [6.005, 5.307, 8.175], [9.253, 5.872, 7.117], [7.582, 2.034, 12.081], [9.385, 3.611, 10.909], [2.183, 1.842, 8.363], [8.112, 10.235, 8.025], [0.698, 2.908, 6.443], [6.076, 9.171, 9.674], [9.8, 2.844, 7.29], [8.744, 7.74, 11.105], [1.02, 1.954, 9.485], [5.594, 0.103, 7.556], [1.442, 3.745, 10.117], [8.871, 10.49, 11.017], [1.512, 9.627, 8.032], [5.34, 9.299, 11.157], [10.091, 1.973, 8.626], [9.681, 7.234, 9.83], [4.232, 3.965, 9.676], [7.318, 10.379, 5.57], [6.785, 1.053, 9.866], [3.054, 4.276, 10.684], [4.077, 10.25, 11.399], [7.854, 5.862, 6.285], [1.434, 7.113, 6.268], [9.895, 5.207, 19.049], [2.825, 8.247, 9.968], [1.994, 0.681, 6.003], [9.397, 4.352, 7.656], [2.973, 10.29, 16.384], [9.701, 9.139, 11.231], [9.908, 2.822, 16.638], [7.659, 4.529, 12.659], [4.888, 7.755, 11.504], [5.011, 2.874, 6.367], [5.503, 6.865, 6.067], [4.252, 7.87, 6.075], [6.539, 10.005, 12.107], [2.441, 7.896, 12.559], [1.128, 1.145, 10.804], [9.069, 6.907, 8.381], [4.816, 9.271, 5.359], [0.018, 5.943, 10.32], [3.0, 5.848, 10.969], [7.838, 3.503, 11.445], [2.5, 8.381, 8.423], [2.096, 2.129, 6.759], [8.59, 2.023, 6.56], [3.292, 7.433, 11.297], [5.71, 4.23, 5.786], [5.738, 3.947, 9.051], [0.195, 4.527, 11.032], [6.844, 3.826, 10.207], [7.429, 0.628, 11.309], [0.727, 4.749, 12.531], [1.685, 7.072, 7.888], [0.053, 6.23, 6.149], [9.991, 10.393, 6.276], [1.025, 9.971, 6.502], [3.156, 3.45, 12.045], [6.66, 10.376, 8.738], [6.28, 5.552, 6.574], [3.852, 8.416, 7.542], [5.303, 1.534, 5.485], [3.381, 3.003, 6.333], [5.571, 2.79, 7.912], [1.128, 8.597, 5.673], [5.477, 7.643, 15.186], [5.718, 0.02, 5.933], [2.946, 6.941, 5.582], [1.235, 5.353, 20.93], [8.061, 9.437, 19.096], [6.41, 9.231, 22.821], [4.634, 5.408, 20.946], [2.923, 8.217, 18.98], [6.407, 3.984, 22.822], [4.023, 3.71, 14.586], [8.16, 3.658, 24.633], [8.159, 8.909, 24.634], [4.657, 5.098, 23.116], [8.106, 9.701, 16.985], [1.124, 0.126, 20.974], [9.868, 1.405, 20.557], [9.908, 9.232, 22.818], [1.166, 1.216, 24.581], [8.158, 10.347, 23.108], [1.32, 4.199, 19.014], [2.879, 1.601, 20.526], [8.005, 4.13, 19.222], [9.911, 1.258, 22.627], [4.66, 1.216, 24.58], [2.906, 3.985, 22.823], [6.41, 5.464, 18.98], [5.948, 1.553, 15.58], [4.66, 10.346, 23.109], [4.697, 0.129, 20.969], [1.157, 3.656, 24.641], [9.896, 0.33, 18.9], [4.321, 9.647, 17.092], [6.409, 6.508, 22.631], [2.908, 7.762, 24.212], [8.13, 5.381, 20.986], [2.908, 2.509, 24.208], [4.674, 4.105, 19.356], [9.909, 2.512, 24.209], [4.647, 2.652, 20.855], [1.272, 9.416, 19.239], [1.154, 8.909, 24.635], [1.158, 5.096, 23.115], [9.928, 6.571, 20.533], [8.939, 6.399, 14.49], [2.911, 1.262, 22.621], [8.137, 0.072, 20.921], [2.907, 6.793, 20.47], [4.654, 3.656, 24.636], [6.434, 6.835, 20.448], [4.65, 9.413, 19.257], [9.912, 3.981, 22.822], [8.152, 1.219, 24.578], [2.938, 5.515, 18.864], [1.165, 6.468, 24.585], [1.157, 10.348, 23.107], [1.017, 7.865, 20.558], [2.913, 6.512, 22.628], [2.907, 9.236, 22.826], [9.908, 6.508, 22.631], [8.16, 6.468, 24.586], [0.769, 3.492, 17.216], [6.382, 1.517, 20.509], [6.407, 1.258, 22.622], [4.66, 8.906, 24.634], [6.41, 7.76, 24.213], [3.18, 1.436, 16.518], [8.277, 2.657, 20.601], [9.909, 7.764, 24.21], [4.682, 7.908, 20.717], [8.331, 7.857, 20.389], [6.407, 2.511, 24.206], [8.161, 5.098, 23.113], [4.659, 6.465, 24.59], [1.56, 9.871, 17.123], [1.53, 2.375, 14.154], [6.177, 9.601, 15.575], [2.983, 9.948, 14.817], [0.561, 7.221, 13.84], [4.377, 6.012, 15.888], [2.938, 0.228, 19.139], [8.093, 4.819, 14.519], [4.547, 2.586, 16.013], [6.554, 4.953, 15.42], [2.987, 2.996, 19.043], [9.342, 3.613, 15.293], [10.081, 8.54, 18.262], [6.365, 8.226, 18.857], [0.1, 9.218, 12.534], [2.207, 0.017, 12.635], [2.114, 5.539, 14.746], [6.379, 0.21, 18.986], [2.225, 3.918, 13.712], [4.707, 3.989, 17.22], [8.78, 3.019, 17.773], [6.324, 2.944, 19.056], [0.913, 2.667, 20.324], [10.009, 9.884, 16.711], [10.056, 1.242, 16.214], [10.257, 8.917, 15.238]]}, "structure_after_r2SCAN": {"cell_angstrom": [10.5, 10.5, 30.0], "elements": "O Si O Si O O O O O O Si O Si O O O O Si O Si O O O Si O O Si O O O O Si Si Si O O Si O Si O O O O O O O Si Si Si O Si O Si Si O Si O O O O Si O Si Si O O O O O O Si O O Hf O O O O O O O Hf O O Hf O O Hf Hf Hf Hf O O O O O Hf O O O O O Hf O Hf Hf Hf O Hf O Hf Hf O O O Hf O Hf Hf O O O O Hf O O O O O O Hf O O Hf O O Hf O O Hf Hf O O O La O La La O Nb Nb O O O O O O La O O Nb O O O O Nb O O", "tags": "100011000101101101011011100110011111000111001110001001111000010000000100112112122211122211122211212112212121122112112112212212222112221121122211111111111111111111111111", "positions_angstrom": [[0.029, 8.623, 9.876], [8.499, 0.38, 6.582], [6.005, 5.307, 8.175], [9.253, 5.872, 7.117], [7.588, 2.03, 12.065], [9.388, 3.6, 10.879], [2.183, 1.842, 8.363], [8.112, 10.235, 8.025], [0.698, 2.908, 6.443], [6.076, 9.161, 9.656], [9.8, 2.844, 7.29], [8.73, 7.738, 11.09], [1.02, 1.957, 9.485], [5.594, 0.103, 7.556], [1.441, 3.746, 10.094], [8.88, 10.487, 11.0], [1.512, 9.627, 8.032], [5.343, 9.292, 11.144], [10.091, 1.973, 8.626], [9.678, 7.23, 9.832], [4.236, 3.961, 9.674], [7.318, 10.379, 5.57], [6.786, 1.052, 9.857], [3.053, 4.278, 10.672], [4.085, 10.242, 11.391], [7.854, 5.862, 6.285], [1.434, 7.113, 6.268], [9.86, 5.028, 19.061], [2.822, 8.254, 9.963], [1.994, 0.681, 6.003], [9.397, 4.352, 7.656], [2.933, 10.165, 16.393], [9.695, 9.128, 11.224], [9.853, 2.739, 16.583], [7.667, 4.535, 12.631], [4.892, 7.744, 11.478], [5.011, 2.874, 6.367], [5.503, 6.865, 6.067], [4.252, 7.87, 6.075], [6.553, 9.99, 12.078], [2.447, 7.866, 12.553], [1.126, 1.154, 10.804], [9.069, 6.907, 8.381], [4.816, 9.271, 5.359], [0.016, 5.937, 10.305], [2.992, 5.852, 10.928], [7.848, 3.499, 11.429], [2.5, 8.381, 8.423], [2.096, 2.129, 6.759], [8.59, 2.023, 6.56], [3.294, 7.427, 11.284], [5.71, 4.23, 5.786], [5.738, 3.947, 9.051], [0.194, 4.519, 11.011], [6.856, 3.818, 10.187], [7.438, 0.623, 11.295], [0.728, 4.712, 12.511], [1.685, 7.072, 7.888], [0.053, 6.23, 6.149], [9.991, 10.393, 6.276], [1.025, 9.971, 6.502], [3.164, 3.469, 12.039], [6.66, 10.376, 8.738], [6.28, 5.552, 6.574], [3.852, 8.416, 7.542], [5.303, 1.534, 5.485], [3.381, 3.003, 6.333], [5.571, 2.79, 7.912], [1.128, 8.597, 5.673], [5.469, 7.492, 15.174], [5.718, 0.02, 5.933], [2.946, 6.941, 5.582], [1.204, 5.171, 20.928], [8.036, 9.259, 19.1], [6.372, 9.056, 22.819], [4.594, 5.23, 20.947], [2.884, 8.044, 18.987], [6.369, 3.809, 22.82], [3.983, 3.588, 14.587], [8.122, 3.483, 24.631], [8.122, 8.734, 24.632], [4.62, 4.923, 23.114], [8.09, 9.546, 16.996], [1.078, -0.056, 20.968], [9.84, 1.225, 20.558], [9.87, 9.057, 22.816], [1.128, 1.041, 24.579], [8.12, 10.172, 23.106], [1.282, 4.031, 19.02], [2.832, 1.432, 20.523], [7.956, 3.971, 19.194], [9.874, 1.082, 22.625], [4.622, 1.041, 24.578], [2.868, 3.81, 22.821], [6.361, 5.304, 18.969], [5.878, 1.381, 15.526], [4.622, 10.171, 23.107], [4.674, -0.051, 20.969], [1.119, 3.481, 24.639], [9.856, 0.205, 18.867], [4.259, 9.484, 17.098], [6.371, 6.333, 22.629], [2.87, 7.587, 24.21], [8.08, 5.206, 20.98], [2.87, 2.334, 24.206], [4.632, 3.92, 19.36], [9.871, 2.336, 24.207], [4.607, 2.468, 20.851], [1.236, 9.233, 19.246], [1.116, 8.734, 24.633], [1.121, 4.922, 23.113], [9.889, 6.389, 20.541], [8.962, 6.321, 14.539], [2.873, 1.087, 22.618], [8.111, -0.108, 20.912], [2.872, 6.612, 20.47], [4.617, 3.481, 24.634], [6.398, 6.658, 20.443], [4.612, 9.24, 19.27], [9.874, 3.806, 22.82], [8.114, 1.044, 24.576], [2.896, 5.347, 18.855], [1.127, 6.294, 24.582], [1.12, 10.173, 23.105], [0.973, 7.678, 20.553], [2.875, 6.337, 22.626], [2.869, 9.061, 22.824], [9.87, 6.333, 22.629], [8.123, 6.293, 24.584], [0.712, 3.363, 17.21], [6.349, 1.338, 20.501], [6.369, 1.084, 22.62], [4.622, 8.731, 24.632], [6.372, 7.585, 24.211], [3.15, 1.308, 16.534], [8.266, 2.478, 20.542], [9.871, 7.589, 24.208], [4.647, 7.731, 20.714], [8.302, 7.672, 20.372], [6.369, 2.336, 24.204], [8.123, 4.923, 23.111], [4.621, 6.29, 24.588], [1.528, 9.738, 17.139], [1.532, 2.28, 14.092], [6.164, 9.456, 15.645], [2.916, 9.84, 14.824], [0.579, 7.18, 13.865], [4.37, 5.878, 15.916], [2.907, 0.057, 19.149], [8.098, 4.749, 14.503], [4.515, 2.445, 15.994], [6.563, 4.816, 15.416], [2.945, 2.824, 19.045], [9.372, 3.517, 15.198], [10.048, 8.405, 18.272], [6.334, 8.058, 18.855], [0.09, 9.184, 12.528], [2.185, -0.013, 12.643], [2.108, 5.471, 14.742], [6.344, 0.038, 18.972], [2.204, 3.852, 13.702], [4.699, 3.824, 17.223], [8.658, 2.978, 17.637], [6.284, 2.771, 19.066], [0.871, 2.491, 20.318], [9.986, 9.803, 16.735], [9.999, 1.146, 16.211], [10.252, 8.863, 15.241]]}, "run_times": ["melt and quench of 2 cells with the learned potential PET-MAD, 64 runs (168 atoms): 2,417 to 5,120 s each on 4 vCPUs (AMD EPYC, Intel Xeon).", "r²SCAN relaxation, 127 runs (168 atoms): 125 to 1,059 s each on 16 vCPUs (AMD EPYC, Intel Xeon).", "HSE06 single point, 4 runs (168 atoms): 414 to 1,059 s each on 16 vCPUs (AMD EPYC, Intel Xeon)."]}